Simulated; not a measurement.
{"material": "amorphous HfAl₂O₅", "defect": "Cd in place of Al", "method": "These results are calculated by density functional theory, in the hybrid HSE06 unless a key names another functional. The film is modelled by 6 periodic cells, with no surface, which were chosen from 8 for a low energy and a wide gap. First the learned potential PET-MAD-S 1.6 quenched them from the melt at about 70 K/ps, with springs to keep hot anions from pairing. r²SCAN then aged each by keeping whichever of over 100 local disturbances lowered it, and r²SCAN+rVV10 relaxed it to zero stress. Plain r²SCAN then relaxed its atoms once more. Each site is a random Al atom of a cell. The film only relaxes about the defect, and isn't melted or annealed with it, so an impurity that was there during growth may be bonded otherwise. Our plane-wave PAW DFT code relaxed each charge at fixed volume and spin, first in r²SCAN (500 eV) from distorted starts and from the neighbouring charges' structures, and then in HSE06 (450 eV) from the best of those, at the k-point (¼, ¼, ¼), with Γ too for the band edges. Spin–orbit coupling and zero-point motion are left out. Charged cells have Kumagai and Oba's correction, and vertical levels that of Gake et al., both in our own code, with the film's dielectric constants from perturbation theory in r²SCAN, at Γ in one to three of its cells.", "known_error": "In our tests, mostly on vacancies, H and main-group guests in oxides and nitrides, a site's thermodynamic level in HSE06 moved by 0.05 eV in VASP at the same structures (root mean square), by 0.2 in a cell four times as large, and by 0.2 with 60% more starts, which moved a mean of six sites by 0.1. Most hardly moved, and a few by 1 eV or more. Those starts moved HSE06's vertical levels by 0.4 eV, and formation energies in both HSE06 and r²SCAN by 0.2, apart from two sites in Si₃N₄. Where we compared them, HSE06's gaps of such cells lay from about 1.5 eV under measured ones (SiO₂ and AlN) to about 1 over (Nb₂O₅), so whether a level near an edge is in a real film's gap isn't settled.", "check_against_measurements": "In HSE06, eleven vertical levels in amorphous oxides were 0.9 eV from measured absorption, photoemission and detrapping energies (root mean square), which misses our bar of 0.6, though an absorption also has the attraction that these leave out. The error in a change was 1.2 eV, against 2.1 for predicting none. HSE06's thermodynamic levels in two silicate glasses failed against redox potentials in melts: under 80% of pairs were in order, and changes were worse than predicting none. A melt compensates each charge and these cells don't, and the errors follow the defect's charge, by about 1 eV for each unit.", "definitions": "A level is the Fermi level at which two relaxed charges are equal in energy, whatever barrier lies between them. A vertical level keeps the atoms of its first charge, and has no attraction between electron and hole. Each method's edges are its own highest filled and lowest empty levels of the same cell with nothing added. They can be tail states, and they and the film's own traps can lie on the miscoordinated atoms that a fast quench leaves. U is the level at which a charge gains an electron less that at which it loses one. It is given only at sites where every carrier is on or beside the defect, and the spin on the Cd changes in both steps with no bond between anions made or broken, so its mean needn't be the difference of the mean levels. A carrier counts as spread if under about half of it lies in a sphere of 15 atoms' volume. So small a cell can't hold a shallow, hydrogen-like state. A state with no unpaired electron is spin-restricted. Each method has its own state of each charge, which is the lowest that it found, except that one with a spread carrier has to be 0.7 eV lower to count, and one with a carrier trapped elsewhere 0.5 eV. Charges that weren't tried can be lower, as the film itself can trap further carriers. A bond is any contact within 0.45 Å of the covalent radii's sum that no third atom bridges at over 80°. Formation energies have the Fermi level at the method's own valence edge, and exchange atoms with hcp Cd and fcc Al. They leave out what the glass itself gained, where undoing the defect shows a gain. If the Cd held all the change, its formal valence would be the charge plus 3. An atom's spin or share is that in its Voronoi cell.", "charges_tried": ["0", "−1"], "site": "5 of 6", "place_angstrom": [4.76, 6.37, 10.6], "bonds_of_the_Al_that_was_there_in_r2scan": "O at 1.75, O at 1.77, O at 1.78, O at 1.79 Å", "the_host_cells_atoms_by_number_of_bonds_in_r2scan": {"Al": {"4": 15, "5": 12, "6": 1}, "Hf": {"5": 1, "6": 10, "7": 3}, "O": {"2": 6, "3": 56, "4": 8}}, "structure_before_relaxing_made_from_the_r2scan_host": {"lattice_angstrom": [[10.618, 0.159, -0.004], [0.159, 11.308, 0.23], [-0.005, 0.229, 10.898]], "positions_angstrom": {"Al1": [0.99, 9.96, 5.15], "Al2": [2.52, 11.26, 3.13], "Al3": [4.6, 9.72, 4.42], "Al4": [9.24, 10.96, 9.61], "Al5": [4.25, 2.27, 3.97], "Al6": [3.45, 5.4, 7.94], "Al7": [0.37, 10.29, 1.71], "Al8": [7.95, 9.86, 1.03], "Al9": [1.33, 5.86, 6.26], "Al10": [2.02, 4.98, 10.68], "Al11": [8.77, 0.58, 6.3], "Al12": [8.96, 1.45, 0.62], "Al13": [5.3, 5.09, 2.77], "Al14": [1.32, 0.73, 10.4], "Al15": [6.18, 1.04, 2.01], "Al16": [0.28, 8.64, 10.12], "Al17": [4.34, 3.21, 1.13], "Al18": [1.11, 1.17, 5.49], "Al19": [1.08, 3.37, 8.15], "Al20": [9.32, 8.65, 3.55], "Al21": [3.36, 9.65, 9.55], "Al22": [10.14, 5.83, 8.77], "Al23": [3.46, 7.29, 4.1], "Al24": [6.49, 0.38, 4.96], "Al25": [2.28, 7.64, 0.85], "Al26": [2.99, 8.5, 6.92], "Al27": [2.62, 1.19, 8.22], "Hf28": [7.99, 7.47, 10.2], "Hf29": [9.93, 8.75, 7.07], "Hf30": [6.82, 5.94, 7.63], "Hf31": [9.13, 1.92, 3.62], "Hf32": [6.51, 9.34, 7.4], "Hf33": [1.32, 2.82, 2.35], "Hf34": [6.52, 7.05, 4.59], "Hf35": [5.72, 0.67, 9.84], "Hf36": [5.57, 2.73, 7.17], "Hf37": [8.48, 2.88, 8.6], "Hf38": [5.12, 9.12, 1.51], "Hf39": [1.18, 5.87, 3.1], "Hf40": [9.1, 4.32, 5.71], "Hf41": [8.8, 5.41, 2.33], "O42": [9.84, 7.03, 2.91], "O43": [-0.4, 8.75, 5.03], "O44": [10.76, 5.18, 5.09], "O45": [4.16, 9.29, 8.01], "O46": [4.97, 4.94, 0.99], "O47": [6.89, 5.74, 3.03], "O48": [3.45, 5.52, 9.72], "O49": [10.42, 11.64, 10.9], "O50": [6.49, 10.65, 1.79], "O51": [8.18, 5.79, 0.59], "O52": [8.33, 10.14, 6.82], "O53": [2.52, 7.51, 2.63], "O54": [5.89, 7.5, 6.52], "O55": [1.64, 2.17, 9.41], "O56": [6.76, 1.24, 6.45], "O57": [10.59, 6.75, 7.27], "O58": [5.05, 4.78, 7.62], "O59": [10.23, 1.65, 1.87], "O60": [4.64, 5.96, 4.13], "O61": [2.31, 4.28, 3.22], "O62": [3.49, 8.68, 5.24], "O63": [6.07, 6.77, 9.51], "O64": [2.81, 6.82, 7.22], "O65": [4.97, 3.37, 2.82], "O66": [10.62, 11.42, 5.97], "O67": [7.7, 8.43, 4.06], "O68": [5.77, 10.23, 5.6], "O69": [8.99, 0.97, 8.14], "O70": [7.84, 5.96, 5.76], "O71": [7.95, 7.96, 8.06], "O72": [8.13, 0.37, 4.42], "O73": [9.1, 2.97, 10.39], "O74": [4.14, 7.57, 0.55], "O75": [10.39, 9.83, 8.73], "O76": [0.83, 8.78, 0.91], "O77": [2.26, -0.05, 4.84], "O78": [2.14, 8.4, 9.92], "O79": [8.38, 5.52, 8.87], "O80": [8.55, 3.84, 3.77], "O81": [9.14, 2.3, 5.74], "O82": [1.06, 10.2, 3.36], "O83": [5.16, 8.28, 3.45], "O84": [6.88, 8.38, 0.8], "O85": [0.81, 4.68, 9.48], "O86": [9.29, 9.92, 2.24], "O87": [1.63, 1.9, 6.98], "O88": [1.64, 6.0, 0.91], "O89": [4.33, 1.43, 8.38], "O90": [7.76, 1.75, 1.97], "O91": [5.18, 1.71, 0.68], "O92": [10.57, 4.48, 2.12], "O93": [4.48, 10.43, 10.74], "O94": [1.75, 0.12, 1.15], "O95": [4.0, 10.35, 2.89], "O96": [7.82, 0.41, 10.65], "O97": [10.08, 7.26, 9.83], "O98": [0.55, 2.11, 4.11], "O99": [2.31, 11.07, 9.36], "O100": [10.04, 3.94, 7.63], "O101": [2.12, 4.47, 7.22], "O102": [8.93, 9.39, 10.57], "O103": [7.35, 3.9, 7.08], "O104": [2.63, 3.32, 0.68], "O105": [5.53, 1.03, 3.66], "O106": [4.38, 2.61, 5.63], "O107": [2.01, 6.57, 4.81], "O108": [2.95, 1.66, 2.95], "O109": [6.58, 10.49, 9.0], "O110": [6.56, 2.34, 9.05], "O111": [1.36, 9.09, 6.71], "Cd112": [4.76, 6.37, 10.6]}}, "gap_in_hse06_ev": 5.74, "gap_in_r2scan_ev": 4.64, "levels": [{"charges": "0/−1", "above_valence_edge_in_hse06_ev": 1.05, "below_conduction_edge_in_hse06_ev": 4.69, "above_valence_edge_in_r2scan_ev": 0.35, "notes_on_hse06": ["Here a carrier lies mainly on the film's atoms beyond the defect's first neighbours at charge 0, in a trap that the film has anyway or that the defect made."]}], "states_in_hse06": [{"charge": "0", "unpaired_electrons": 1, "carriers": "some trapped elsewhere in the film", "lowest_of_the_charges_tried_at_fermi_levels": "below 1.05 eV", "formation_energy_in_r2scan_ev": 6.77, "bonds_of_the_added_Cd": "O at 2.07, O at 2.08, O at 2.15, O at 2.25 Å", "atoms_with_most_spin": [{"atom": "O78", "spin": 0.56, "from_the_added_atom_angstrom": 3.6, "bonds": "Al at 1.84, Al at 1.93, Al at 2.01 Å"}, {"atom": "O76", "spin": 0.42, "from_the_added_atom_angstrom": 4.9, "bonds": "Al at 1.84, Al at 1.85, Al at 2.02 Å"}], "unpaired_electrons_tried_in_either_method": [1], "starts": {"HSE06": 3, "r²SCAN": 9}, "largest_force_ev_per_angstrom": 0.026, "relaxed_positions_of_atoms_that_moved_over_0.15_angstrom": {"Al7": [0.27, 10.61, 1.76], "Al12": [8.8, 1.5, 0.67], "Al16": [0.07, 8.76, 10.13], "Al21": [3.45, 9.62, 9.79], "Hf37": [8.49, 3.06, 8.69], "Hf38": [5.13, 9.28, 1.57], "O45": [4.1, 9.2, 8.18], "O46": [4.84, 4.89, 1.17], "O48": [3.35, 5.27, 9.63], "O59": [10.05, 1.24, 1.91], "O63": [6.23, 7.25, 9.13], "O67": [7.74, 8.41, 3.89], "O71": [8.16, 7.98, 7.94], "O74": [3.87, 8.13, 0.4], "O76": [0.89, 8.91, 0.85], "O78": [1.89, 8.52, 9.96], "O90": [7.66, 1.92, 2.01], "O93": [4.58, 10.66, 10.8], "O94": [1.73, 0.35, 1.2], "O98": [0.52, 1.97, 4.04], "Cd112": [4.87, 6.5, 10.52]}}, {"charge": "−1", "unpaired_electrons": 0, "lowest_of_the_charges_tried_at_fermi_levels": "above 1.05 eV", "formation_energy_in_r2scan_ev": 7.12, "correction_included_in_hse06_ev": -0.05, "bonds_of_the_added_Cd": "O at 2.08, O at 2.08, O at 2.15, O at 2.22 Å", "unpaired_electrons_tried_in_either_method": [0], "starts": {"HSE06": 1, "r²SCAN": 7}, "largest_force_ev_per_angstrom": 0.014, "relaxed_positions_of_atoms_that_moved_over_0.15_angstrom": {"Al21": [3.42, 9.54, 9.73], "Hf38": [5.12, 9.27, 1.55], "O46": [4.81, 4.87, 1.17], "O48": [3.37, 5.2, 9.6], "O63": [6.24, 7.22, 9.15], "O71": [8.15, 7.98, 7.94], "O74": [3.93, 8.09, 0.38], "O78": [2.02, 8.38, 9.81], "O93": [4.57, 10.64, 10.77], "Cd112": [4.86, 6.46, 10.5]}}]}